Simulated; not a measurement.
{"formula": "Ca3BiN", "space_group": "P6_3/mmc", "property": "electric field gradients and quadrupole couplings", "method": {"name": "r²SCAN+rVV10", "program": "dft", "known_error": "In our tests on 74 crystals, 83 quadrupole couplings of various elements lay typically 10% from the measured ones, and within 25% four times in five, though small ones can be far off."}, "notes": ["The gradients are for atoms at rest. Vzz is the tensor's principal value of largest size. A coupling is the size of eQVzz/h, for the isotope's tabulated quadrupole moment Q (Stone, IAEA, INDC(NDS)-0833, 2021, and for Bi arXiv:2503.19488). The gradients are calculated with harder PAW data than usual, which can change the gradients at elements other than Bi by about a tenth.", "Spin–orbit coupling is left out, which can move the gradients at and beside Bi. In our tests it moved some heavy elements' by next to nothing, and Bi's in Bi₂Se₃ by over half.", "The remaining notes are on the crystal's structure and ground state.", "Without spin–orbit coupling, the gap in r²SCAN+rVV10 of a compound of Pb, Bi or Po can be far wider than the real one, as it is in PbTe and Bi₂Te₃.", "With spin–orbit coupling a gap in r²SCAN+rVV10 is usually too narrow, so it needn't be nearer the real one than the gap without."], "structure": {"cell": {"a": 6.89, "c": 5.968}, "sites": [["Ca", "6h", 0.8486, 0.6972, 0.25], ["Bi", "2c", "1/3", "2/3", 0.25], ["N", "2a", 0, 0, 0]], "relaxed_in": "r²SCAN+rVV10", "starting_structure": "a calculated one from the Alexandria database"}, "values": {"sites": {"Ca": {"Vzz_1e21_V_per_m2": 3.54, "asymmetry": 0.05, "isotope": "43Ca", "quadrupole_coupling_size_MHz": 3.5, "highest_NQR_line_MHz": 0.749}, "Bi": {"Vzz_1e21_V_per_m2": 22.5, "asymmetry": 0.0, "Vzz_axis": "along c", "isotope": "209Bi", "quadrupole_coupling_size_MHz": 229, "highest_NQR_line_MHz": 38.2}, "N": {"Vzz_1e21_V_per_m2": -2.41, "asymmetry": 0.0, "isotope": "14N", "quadrupole_coupling_size_MHz": 1.19, "highest_NQR_line_MHz": 0.892}}}, "ground_state": {"method": "r²SCAN+rVV10", "program": "dft", "energy_above_hull_meV_per_atom": 58, "magnetic_order": "none"}, "notes_on_the_results": {"notes": ["By Löwdin's projections, Bi's p orbital along the axis of Vzz holds 1.39 electrons, and the two across it 1.42 each on average. These counts move charge from anions to cations, so they compare only between sites with like neighbours, and to about 0.03 electron. In our tests an imbalance of under 0.2 electron followed the gradient poorly.", "The remaining notes are on the crystal's structure and ground state.", "The crystal lies 58 meV per atom above another structure of this formula, a measured one (COD 1527230) in space group Pm-3m."]}, "run_times": {"this_property": ["r²SCAN+rVV10 single point with electric field gradients (10 atoms, 252 k-points, 800 eV cutoff): 36 s on 4 vCPUs (AMD EPYC).", "r²SCAN+rVV10 single point (10 atoms, 252 k-points): 18 s on 4 vCPUs (AMD EPYC).", "Together these used 3.6 vCPU-minutes."]}}